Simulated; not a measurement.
{"formula": "Ni5(TeO3)4Cl2", "space_group": "C2/c", "property": "orbital make-up of the electronic states", "method": {"name": "r²SCAN+U+rVV10 (U = 2.4 eV on Ni), with Löwdin's projections of the states", "program": "our DFT code", "known_error": "In our tests on eleven compounds of Cr to Ni, VASP's U, which acts on other orbitals than our DFT code's, gave the d states 1 to 9 points more of the valence edge, in one made the lowest empty state another band's, and moved the d states' centre up by up to 0.4 eV and the anion's p down by up to 0.6 in the five where those were compared, while another choice of orbitals often changes a share by 10 to 60% of itself."}, "notes": ["Our DFT code projects the states on free atoms' orbitals, made orthogonal by Löwdin's method, and our own script averages over energy, so counts and shares are approximate.", "A shell's centre is the mean energy of the middle 80% of its filled states, over all its element's atoms, and its marks are the means around their 10% and 90% points. Its count includes its share of the bonds, so a formally empty shell has one too.", "What a shell has below the lowest energy that is counted, as in the 2s bands of N, O and F, is left out, so its count can be short.", "Energies are from the valence-band top, and states are counted down to −12 eV, or −17 for Te 5s. A shell may have gaps between its marks, so its centre is a mean and needn't be a level. Weight in a distant band can pull a mark far out, and the centre too.", "The U lowers the filled states of the shell that it acts on and raises the empty ones, so these figures depend on its size.", "The shares of the highest filled and the lowest empty state are means over any states that are degenerate with them. Those within 0.3 eV can differ, since a flatter band nearby can outweigh that state.", "The rest of the states lies in shells that aren't named, such as most elements' outer s, or in no orbital, as between the atoms. Most metals' empty p shells aren't projected on, so their neighbours' counts and shares take in part of that weight.", "These states are calculated without spin–orbit coupling, which would split Te 5p.", "The remaining notes are on the crystal's structure and ground state.", "In our tests on oxides of divalent Mn or Ni, the gap in r²SCAN with a U was mostly too narrow, by up to 1.8 eV.", "r²SCAN+U+rVV10 can choose the wrong magnetic order, or give one to a crystal that really has none."], "values": {"filled_shells": {"Ni 3d": {"electrons_per_atom": 8.2, "centre_eV": -2.72, "lower_mark_eV": -5.3, "upper_mark_eV": -0.9}, "Te 5s": {"electrons_per_atom": 1.3, "centre_eV": -8.4, "lower_mark_eV": -10.4, "upper_mark_eV": -1.6}, "Te 5p": {"electrons_per_atom": 1.9, "centre_eV": -4.36, "lower_mark_eV": -6.4, "upper_mark_eV": -1.3}, "Cl 3p": {"electrons_per_atom": 5.6, "centre_eV": -1.79, "lower_mark_eV": -3.7, "upper_mark_eV": -0.6}, "O 2p": {"electrons_per_atom": 5.1, "centre_eV": -3.14, "lower_mark_eV": -6.5, "upper_mark_eV": -0.7}}, "shares_within_0.3_eV_of_the_valence_band_top_percent": {"O 2p": 60, "Ni 3d": 20, "Cl 3p": 9, "Te 5p": 5, "Te 5s": 4, "the rest": 3}, "shares_within_0.3_eV_of_the_conduction_band_bottom_percent": {"Ni 3d": 64, "Te 5p": 19, "O 2p": 8, "Cl 3p": 1, "the rest": 8}, "shares_of_the_highest_filled_state_percent": {"O 2p": 70, "Ni 3d": 19, "Cl 3p": 4, "Te 5p": 3, "Te 5s": 3, "the rest": 2}, "shares_of_the_lowest_empty_state_percent": {"Ni 3d": 72, "Te 5p": 15, "O 2p": 7, "the rest": 6}}, "structure": {"cell": {"a": 19.303, "b": 5.229, "c": 16.206, "beta": 124.87}, "sites": [["Ni", "4e", 0, 0.2402, 0.25], ["Ni", "8f", 0.0087, 0.2196, 0.6211], ["Ni", "8f", 0.0909, 0.2139, 0.4723], ["Te", "8f", 0.1279, 0.3202, 0.1384], ["Te", "8f", 0.1501, 0.2908, 0.8793], ["Cl", "8f", 0.2394, 0.3047, 0.5949], ["O", "8f", 0.0414, 0.1661, 0.144], ["O", "8f", 0.0655, 0.4908, 0.3688], ["O", "8f", 0.0713, 0.3786, 0.5689], ["O", "8f", 0.0776, 0.0132, 0.8544], ["O", "8f", 0.0977, 0.1481, 0.0196], ["O", "8f", 0.117, 0.3382, 0.749]], "relaxed_in": "r²SCAN+U+rVV10 (U = 2.4 eV on Ni)", "starting_structure": "a measured one from the Crystallography Open Database"}, "ground_state": {"method": "r²SCAN+U+rVV10", "program": "our DFT code", "energy_above_hull_meV_per_atom": 11, "magnetic_order": "antiferromagnetic"}, "run_times": {"this_property": ["Our DFT code, r²SCAN+U+rVV10 single point with density of states (46 atoms, 5×5×5 k-mesh, 11×11×11 k-mesh for the density of states, spin-polarised): 40 min on 16 vCPUs (AMD EPYC)."]}}